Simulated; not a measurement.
{"formula": "ZrCoBi", "space_group": "F-43m", "property": "point defect", "of": {"defect": "interstitial H"}, "method": {"name": "DD-RSH-CAM supercell at one k-point, with the atoms held where r²SCAN left them after a search in PBEsol, and corrected for its size", "program": "VASP 6.6.1, with our DFT code for the band gap and the permittivities, and pydefect 0.10.1 for the correction", "known_error": "Hydrogen's levels were 0.13 eV from measured ones on average in eight semiconductors."}, "notes": ["Charges from +1 to −1 were calculated, in a supercell of 48 atoms whose images lie 10.7 Å apart. There, at one mean-value k-point, away from Γ, VASP relaxed ten defect structures with PBEsol, and then, with r²SCAN, the best at each charge that the defect held. A relaxation stops, often at its first step in the second functional, once it is predicted to gain under 4 meV more in the first or 8 meV in the second, and that gain is counted. One that runs out of steps may have up to 50 meV left. The size correction (after Kumagai and Oba) uses a static permittivity of 28.", "This method can miss carriers that trap themselves on low-spin Co in its oxides, so it may miss one on Co here, and a shallow level may in truth be deep.", "Only its likeliest places were calculated, so a lower one may have been missed. Only the nearest neighbours are listed, so longer bonds may be left out.", "A shallow level's depth isn't the hybrid's own, since the model takes its mass and permittivity from the study in r²SCAN."], "caution": "The crystal's structure or ground state is in some doubt; see the notes after the results.", "values": {"host_band_gap_eV": 0.97, "stable_charges": [1, 0], "transition_levels": [{"charges": "+1/0", "above_valence_band_eV": 0.94, "below_conduction_band_eV": 0.03, "kind": "shallow donor"}]}, "structure": {"cell": {"a": 6.184}, "sites": [["Zr", "4a", 0, 0, 0], ["Co", "4c", 0.25, 0.25, 0.25], ["Bi", "4b", 0.5, 0.5, 0.5]], "relaxed_in": "r²SCAN", "starting_structure": "a calculated one from the Materials Project"}, "ground_state": {"method": "r²SCAN", "program": "our DFT code", "energy_above_hull_meV_per_atom": 0, "magnetic_order": "none"}, "notes_on_the_results": {"notes": ["VASP then ran DD-RSH-CAM on two of the defect's structures and on the perfect cell, with the atoms held. Those are the states that were stable in r²SCAN or might become so, and the hybrid hasn't tested any other charge. The valence-band top is the perfect cell's highest level, moved by r²SCAN's step from its k-point to the true top, and the gap of 1.0 eV is DD-RSH-CAM's by our DFT code. These values leave out spin–orbit coupling, which narrows the ground state's gap by 0.03 eV. DD-RSH-CAM's share of exact exchange falls from 100% at short range to 5% at long range, which is the inverse of the crystal's electronic permittivity, and is half way between at 0.3 Å. Where a band edge is made of d levels whose shell isn't full, DD-RSH-CAM's gap can be far too wide: by 1 to 3 eV in the monoxides from MnO to NiO (Liu et al., 2020, J. Phys.: Condens. Matter 32, 015502). In our tests it is 0.7 eV too wide in TiO₂, whose shell is empty, and in LiCoO₂, whose cobalt has no moment, it is 6.5 eV where HSE06 gives 4.2.", "As the Fermi level rises through the gap, the defect's charge goes from +1 to 0. (+1/0) is shallow: no deeper state of its electron was found, and a hydrogen-like model with a calculated band mass of 1.5 free-electron masses binds it by roughly 0.026 eV. No negative state was found to be stable in the gap (though the crossing (+1/−1) lies only 0.14 eV inside the conduction band).", "Counting from the valence-band top, the study from r²SCAN's energies, in HSE06's gap of 1.3 eV, has (+1/−1) at 1.22 eV. That puts (+1/−1) 0.09 eV below HSE06's conduction-band bottom.", "At a charge of +1, it has 1 Co at 1.52 Å.", "The remaining notes are on the crystal's structure and ground state.", "Spin–orbit coupling narrows the gap in r²SCAN little, if at all. In our tests on such compounds of Pb, Bi or Po, that gap was typically 20 to 30% narrower than HSE06's, which may itself be too wide."]}, "run_times": {"this_property": ["Our DFT code, r²SCAN DFPT permittivity and Born charges with their ground state (3 atoms, 6×6×6 k-mesh, further k-points of its own for the field's response): 10 s on 4 vCPUs (AMD EPYC).", "Our DFT code, RPA@r²SCAN dielectric matrix at one q-point with its ground state (3 atoms, 2×2×2 k-mesh, 531 empty bands, 150 eV screening cutoff): 4 s on 4 vCPUs (AMD EPYC).", "Our DFT code, DD-RSH-CAM single point (3 atoms, 6×6×6 k-mesh): 15 s on 16 vCPUs (AMD EPYC).", "Our DFT code, DD-RSH-CAM's screened stand-in single point with band energies (3 atoms, 6×6×6 k-mesh, bands at 2 k-points): 25 s on 16 vCPUs (AMD EPYC).", "Our DFT code, r²SCAN single point (3 atoms, 6×6×6 k-mesh): 4 s on 4 vCPUs (AMD EPYC).", "Our DFT code, HSE06 single point with band energies (3 atoms, 6×6×6 k-mesh, bands at 2 k-points): 18 s on 16 vCPUs (AMD EPYC).", "Our DFT code, r²SCAN single point with band energies (3 atoms, 7×7×7 k-mesh, bands at 4 k-points): 5 s on 4 vCPUs (AMD EPYC).", "Our DFT code, r²SCAN DFPT Γ-point phonons, permittivity and Born charges with their ground state (3 atoms, 6×6×6 k-mesh, further k-points of its own for the field's response): 10 s on 4 vCPUs (AMD EPYC).", "pydefect, finite-size charge corrections, 12 runs: 2 to 3 s each on 4 vCPUs, summing to 26 s.", "Its runs, timed or not, include those on the perfect crystal, and the semilocal search for the defect's structures."]}}